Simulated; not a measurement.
{"formula": "Sc12RhIn3", "space_group": "P4/mmm", "property": "orbital make-up of the electronic states", "method": {"name": "r²SCAN, with Löwdin's projections of the states", "program": "our DFT code", "known_error": "In our tests on 61 crystals, our DFT code and VASP agreed within 0.05 eV on a centre and 1 point on a share nine times in ten, but another choice of orbitals often changes a share by 10 to 60% of itself, and typically moves a centre by 0.1 eV, or by 0.3 for an early metal's d and 0.7 for a metal's p."}, "notes": ["Our DFT code projects the states on free atoms' orbitals, made orthogonal by Löwdin's method, and our own script averages over energy, so counts and shares are approximate.", "A shell's centre is the mean energy of the middle 80% of its filled states, over all its element's atoms, and its marks are the means around their 10% and 90% points. Its count includes its share of the bonds, so a formally empty shell has one too.", "Energies are from the Fermi level, and states are counted down to −12 eV, or −17 for Sc 3d, In 5s and In 5p. A shell may have gaps between its marks, so its centre is a mean and needn't be a level. Weight in a distant band can pull a mark far out, and the centre too.", "Densities of states are of both spins, and are converged to about 5%, except beside narrow peaks and in dips. Those at the Fermi level are averaged over about 0.1 eV, so beside a steep edge they take in its tail.", "The rest of the states lies in shells that aren't named, such as most elements' outer s, or in no orbital, as between the atoms. Most metals' empty p shells aren't projected on, so their neighbours' counts and shares take in part of that weight.", "The d shell of Sc is wide enough to take in part of the neighbours' states, so its weight in the filled states and at the Fermi level can be too high.", "These states are calculated without spin–orbit coupling, which would split In 5p.", "The remaining notes are on the crystal's structure and ground state.", "r²SCAN can give a metal moments that are too large, or that the real one lacks, and can choose the wrong order."], "caution": "The crystal's structure or ground state is in some doubt; see the notes after the results.", "structure": {"cell": {"a": 4.569, "c": 17.143}, "sites": [["Sc", "1a", 0, 0, 0], ["Sc", "1b", 0, 0, 0.5], ["Sc", "2g", 0, 0, 0.2384], ["Sc", "4i", 0, 0.5, 0.1061], ["Sc", "4i", 0, 0.5, 0.3694], ["Rh", "1c", 0.5, 0.5, 0], ["In", "1d", 0.5, 0.5, 0.5], ["In", "2h", 0.5, 0.5, 0.2398]], "relaxed_in": "r²SCAN", "starting_structure": "a calculated one from the Alexandria database"}, "values": {"filled_shells": {"Sc 3d": {"electrons_per_atom": 1.8, "centre_eV": -1.17, "lower_mark_eV": -3.1, "upper_mark_eV": -0.2}, "Rh 4d": {"electrons_per_atom": 8.4, "centre_eV": -2.54, "lower_mark_eV": -3.1, "upper_mark_eV": -1.6}, "In 5s": {"electrons_per_atom": 1.3, "centre_eV": -5.84, "lower_mark_eV": -6.8, "upper_mark_eV": -3.4}, "In 5p": {"electrons_per_atom": 2.9, "centre_eV": -1.89, "lower_mark_eV": -3.6, "upper_mark_eV": -0.7}}, "states_at_the_fermi_level_per_eV_per_atom": 0.75, "mean_states_per_eV_per_atom_in_ranges_from_the_fermi_level": {"−1.5 to 0 eV": 0.94, "−0.3 to 0 eV": 0.96, "0 to 0.3 eV": 0.77, "0 to 1.5 eV": 1.2}, "shares_at_the_fermi_level_percent": {"Sc 3d": 81, "In 5p": 6, "Rh 4d": 2, "the rest": 10}, "states_at_the_fermi_level_per_eV_per_atom_of_its_element": {"Sc 3d": 0.82, "Rh 4d": 0.28, "In 5s": 0.008, "In 5p": 0.25}}, "ground_state": {"method": "r²SCAN", "program": "our DFT code", "energy_above_hull_meV_per_atom": 80, "magnetic_order": "ferromagnetic", "kind_of_order_is_decided_in_this_method": false}, "notes_on_the_results": {"notes": ["Within 1.5 eV of the Fermi level the density of states, per eV and atom and averaged over about 0.1 eV, is highest (1.77) at +0.80 eV. Within 1.5 eV of the Fermi level it is lowest (0.55) at the lower end of that range.", "The remaining notes are on the crystal's structure and ground state.", "The magnetic order is undecided, since the lowest states are too close to rank with confidence."]}, "run_times": {"this_property": ["Our DFT code, r²SCAN single point with density of states (16 atoms, 192 k-points, 900-point k-mesh for the density of states, spin-polarised): 3.4 min on 16 vCPUs (Intel Xeon)."]}}